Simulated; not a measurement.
{"formula": "C5H9N9", "space_group": "P2_1/m", "property": "spin–orbit splittings at the band edges", "method": {"name": "r²SCAN with spin–orbit coupling", "program": "dft", "known_error": "In our tests on 11 semiconductors with no atom heavier than tellurium, r²SCAN's split-off energies were typically 5% under the measured ones (in Carrier and Wei, arXiv:cond-mat/0403409), while its gaps are usually too narrow, and its spin splittings have had only one test against measurement (Sakano et al., arXiv:1205.3005)."}, "notes": ["The bands, and so the gap, were made self-consistent with spin–orbit coupling, with no atom moved.", "The crystal has an inversion, which with time reversal keeps every level twofold, so no band's spins are split.", "Coordinates of k are in the reciprocal axes of the conventional cell.", "The remaining notes are on the crystal's structure and ground state.", "In a crystal of molecules, the gap in r²SCAN+rVV10 was typically 35 to 45% narrower than by G₀W₀ in our tests."], "structure": {"cell": {"a": 3.652, "b": 19.088, "c": 5.655, "beta": 94.18}, "sites": [["C", "2e", 0.1472, 0.25, 0.0671], ["C", "4f", 0.1071, 0.5676, 0.2156], ["C", "4f", 0.5246, 0.6869, 0.6107], ["H", "2e", 0.3337, 0.25, 0.9248], ["H", "4f", -0.0249, 0.2036, 0.0518], ["H", "4f", -0.0141, 0.5209, 0.2878], ["H", "4f", 0.1006, 0.1007, 0.8754], ["H", "4f", 0.3078, 0.5532, 0.0904], ["N", "2e", 0.3476, 0.25, 0.3019], ["N", "4f", 0.2865, 0.6068, 0.4104], ["N", "4f", 0.3497, 0.6754, 0.3987], ["N", "4f", 0.4125, 0.5775, 0.6098], ["N", "4f", 0.4345, 0.1276, 0.258]], "relaxed_in": "r²SCAN+rVV10", "starting_structure": "a measured one from the Crystallography Open Database"}, "values": {"r²SCAN_gap_without_the_coupling_eV": 3.42, "r²SCAN_gap_with_the_coupling_eV": 3.42, "valence_top_at": "zone-boundary point k = (0.5, 0, 0)", "conduction_bottom_at": "zone-boundary point k = (0.5, 0, −0.5)", "valence_spin_splitting_meV": 0, "valence_spin_splitting_coefficient_α_eV_Å": 0, "conduction_spin_splitting_meV": 0, "conduction_spin_splitting_coefficient_α_eV_Å": 0}, "ground_state": {"method": "r²SCAN+rVV10", "program": "dft", "energy_above_hull_meV_per_atom": 295, "magnetic_order": "none"}, "notes_on_the_results": {"notes": ["Without the coupling, neither edge is a threefold level that lies clear of the other bands, so no split-off energy is given.", "The remaining notes are on the crystal's structure and ground state.", "Its volume ends 8% smaller than in the measured structure from which it began. The calculation leaves out thermal and zero-point expansion."]}, "run_times": {"this_property": ["r²SCAN single point (46 atoms, 24 k-points): 12 s on 4 vCPUs (AMD EPYC).", "r²SCAN single point (46 atoms, 120 k-points): 14 s on 16 vCPUs (AMD EPYC).", "r²SCAN single point with band energies, 3 runs (46 atoms, 24 k-points): from 6 s (bands at 10 k-points) to 15 s (bands at 80 k-points) on 16 vCPUs, summing to 32 s.", "r²SCAN+SOC single point with band energies (46 atoms, 24 k-points, with a search for the band edges over many further k-points): 13 s on 16 vCPUs (AMD EPYC).", "Together these used 17 vCPU-minutes."]}}